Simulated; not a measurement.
{"formula": "Ag2Ga2TeSe3", "space_group": "C2", "property": "point defect", "of": {"defect": "Ga vacancy"}, "method": {"name": "HSE06 supercell at one k-point, with the atoms held where r²SCAN+rVV10 left them after a search in PBEsol, and corrected for its size", "program": "VASP 6.6.1, with our DFT code for the band gap and the permittivities, and pydefect 0.10.1 for the correction", "known_error": "This sort of defect wasn't checked systematically, but donors' levels deeper than 0.1 eV were 0.3 eV from measured ones on average, and anion vacancies' 0.5 eV."}, "notes": ["Charges from +3 to −3 were calculated, in a supercell of 48 atoms whose images lie 11.1 Å apart. There, at one mean-value k-point, away from Γ, VASP relaxed 42 defect structures with PBEsol, and then, with r²SCAN+rVV10, the best at each charge that the defect held. A relaxation stops, often at its first step in the second functional, once it is predicted to gain under 4 meV more in the first or 8 meV in the second, and that gain is counted. One that runs out of steps may have up to 50 meV left. The size correction (after Kumagai and Oba) uses a static permittivity of 10.8 to 11.1 by axis.", "The remaining notes are on the crystal's structure and ground state.", "r²SCAN+rVV10 puts Cu's and Ag's filled d levels too high, so such a compound's gap is typically 0.6 to 1.1 eV too narrow, and can close."], "caution": "Some of these results are doubtful; see the notes after them.", "values": {"host_band_gap_eV": 1.37, "stable_charges": null, "transition_levels": [{"charges": "+3/+2", "above_valence_band_eV": 0.04, "below_conduction_band_eV": 1.33}, {"charges": "+2/0", "above_valence_band_eV": null, "below_conduction_band_eV": null}, {"charges": "0/-1", "above_valence_band_eV": null, "below_conduction_band_eV": null}, {"charges": "-1/-2", "above_valence_band_eV": null, "below_conduction_band_eV": null}, {"charges": "-2/-3", "above_valence_band_eV": null, "below_conduction_band_eV": null}]}, "structure": {"cell": {"a": 12.629, "b": 6.01, "c": 6.144, "beta": 117.71}, "sites": [["Ag", "4c", 0.1343, 0, 0.8754], ["Ga", "4c", 0.1276, 0.4748, 0.3867], ["Te", "2a", 0, 0.7146, 0], ["Se", "2b", 0, 0.2561, 0.5], ["Se", "4c", 0.251, 0.2306, 0.286]], "relaxed_in": "r²SCAN+rVV10", "starting_structure": "a calculated one from the Materials Project"}, "ground_state": {"method": "r²SCAN+rVV10", "program": "our DFT code", "energy_above_hull_meV_per_atom": 12, "magnetic_order": "none"}, "notes_on_the_results": {"notes": ["VASP then ran HSE06 on seven of the defect's structures and on the perfect cell, with the atoms held. Those are the states that were stable in r²SCAN or might become so, and the hybrid hasn't tested any other charge. The valence-band top is the perfect cell's highest level, moved by r²SCAN's step from its k-point to the true top, and the gap of 1.4 eV is HSE06's by our DFT code. These values leave out spin–orbit coupling, which narrows the ground state's gap by 0.07 eV.", "At a charge of +1 its lowest structure was run only without spin, between two states that have spin. So a lower state there may have been missed, and the level that skips it isn't settled.", "A hybrid can put a charge's structures and spins in another order than r²SCAN+rVV10 does, and tends to favour bonds between anions. So any other one that r²SCAN+rVV10 had relaxed was to be repeated too, if by r²SCAN+rVV10's differences of energy it would come within 0.2 eV of being stable in HSE06, or within 0.8 eV where it has more such bonds than r²SCAN+rVV10's choice. That added two runs, at a charge of +1 and −1, but none of them changes the stable states.", "The level (+3/+2) lies 0.04 eV above the valence-band top and 1.33 eV below the conduction-band bottom. (+2/0) isn't settled, and came out 0.18 eV above the valence-band top and 1.19 eV below the conduction-band bottom. It takes more than one electron at once, but there the charge +1 lies 0.09 eV higher, so near that a negative U isn't shown.", "At a charge of −3, its 3 nearest Se (at first 2.42 Å away) move about 0.2 Å inwards, and its nearest Te (at first 2.60 Å away) moves about 0.35 Å inwards. At a charge of −2, with one unpaired electron and 54% of the atoms' spin on one Te and one Se, its 3 nearest Se (at first 2.42 Å away) move about 0.2 Å inwards, and its nearest Te (at first 2.60 Å away) moves about 0.4 Å inwards. At a charge of −1, with two unpaired electrons and 51% of the atoms' spin on one Te and three Se, its 3 nearest Se (at first 2.42 Å away) move about 0.2 Å inwards, and its nearest Te (at first 2.60 Å away) moves about 0.4 Å inwards. At a charge of 0, with one unpaired electron and 59% of the atoms' spin on one Te and one Se, its 3 nearest Se (at first 2.42 Å away) move by 0.3 to 0.5 Å inwards, and its nearest Te (at first 2.60 Å away) moves about 0.35 Å inwards, and two Se have formed a bond of 2.45 Å. At a charge of +2, with one unpaired electron and 70% of the atoms' spin on one Te and two Se, one Te atom nearby moves 2.6 Å, into the empty site, and then has 3 Se at 2.65 to 2.70 Å.", "At a charge of −1 or above, the vacancy's holes can bond the anions around it in many ways. So further starting structures brought those anions together, or moved one towards the empty site. The most promising new structures, if any, were also relaxed in r²SCAN+rVV10, and count where it finds them clearly lower. A still lower one isn't ruled out. That near the valence-band top, and at so high a charge, (+3/+2) and (+2/0) may not lie in the gap at all, given the error of the correction for the cell's size.", "Each charge's spin was chosen at a k-point that splits degenerate levels, and in PBEsol unless another came close there, so a higher one may be the true one. At a charge of +2 it has in effect become Te on Ga's site beside a vacancy of Te. No barrier to that change was calculated, so a plain vacancy may persist, with other levels. Only the nearest neighbours are listed, so longer bonds may be left out.", "The charge −1 is stable by only 0.08 eV, which is within this method's error, so it may not be stable at all.", "Separate calculations, on this crystal or similar ones, suggest that, at a charge of −2, the vacancy may have a lower structure than this search found, in which an atom of another element has left its own site for the empty one. So the values that this is estimated to change most aren't given, and others may be off by some tenths of an eV. The other values and notes are for the structures that were found, which may persist behind a barrier that wasn't calculated."]}, "run_times": {"this_property": ["Our DFT code, r²SCAN single point, 2 runs (8 atoms): 11 s (48 k-points) and 19 s (200 k-points) on 4 vCPUs.", "Our DFT code, r²SCAN single point with band energies, 3 runs (8 atoms): from 8 s (120 k-points, bands at 5 k-points) to 81 s (120 k-points, bands at 194 k-points) on 4 vCPUs, summing to 1.7 min.", "Our DFT code, HSE06 single point with band energies (8 atoms, 75 k-points, bands at 2 k-points): 1.7 min on 16 vCPUs (AMD EPYC).", "Our DFT code, r²SCAN DFPT Γ-point phonons, permittivity and Born charges with their ground state (8 atoms, 120 k-points, 7×7×7 k-mesh for the density and further k-points of its own for the field's response): 2.9 min on 16 vCPUs (AMD EPYC).", "pydefect, finite-size charge corrections, 58 runs: 2 to 4 s each on 4 vCPUs, summing to 2.1 min.", "Its runs, timed or not, include those on the perfect crystal, and the semilocal search for the defect's structures."]}}